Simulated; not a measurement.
{"material": "amorphous In₀.₆Si₀.₄O₁.₇ on 4H-SiC", "family": "amorphous insulators on GaN and silicon carbide", "design": {"channel": "4H-SiC", "host": "In", "guest": "Si", "share": 0.4, "nitrogen": 0}, "what": "one periodic stack of amorphous In₀.₆Si₀.₄O₁.₇ and 4H-SiC(0001), with two interfaces", "formula": "In24C120H24O80Si136", "method": "Quenched from the melt with the learned potential PET-MAD, and partly relaxed in r²SCAN with the channel's inner planes held. The barriers use this stack's line-up, HSE06 edges for the channel, and dielectric-dependent PBE0 edges for the vibrating glass. The channel is two mirrored halves, whose backs are capped with hydrogen and face each other across a gap.", "check_against_measurements": {"summary": "Barriers for holes were compared with 18 photoemission values from three groups, mostly of simple oxides on GaN. A change of insulator within one group's values was 0.63 eV off, against 1.03 eV for predicting no change, but among the metal oxides alone it was hardly better than predicting no change. Barriers for electrons failed the same check (1.6 eV off, no better than no change), and oxynitrides, the interface's own dipole and the other properties are unchecked.", "properties": {"barrier for holes": {"bar": "missed, with an error in a change of 0.63 eV, where 0.5 was allowed and predicting no change gives 1.03", "least_change_taken_as_resolved": "0.65 eV"}}, "failed": {"barrier for electrons": "an error in a change of 1.63 eV, against a bar of 0.50 and 1.60 for predicting no change"}}, "known_limit": "Against 12 measured cases on GaN and SiC, ten of this method's conduction edges were within about 0.8 eV, as often high as low. MgO's was about 3 eV too low, and that of an oxide of Al and Ti 1.5 eV too high. So a change in the barrier for electrons between insulators was no better than predicting none.", "caveats": ["By our own rule, a cell is partly crystallised if its cations' strongest Bragg peak is over half a perfect crystal's. Glassy ones have 0.15 to 0.4 of it, and some lie between.", "The hybrid's gaps of these glasses can miss those of real films by about 2 eV either way. Silica's is 9.9 eV against a measured 8.9 (Afanas'ev and Stesmans, 2000), and MgO's barriers on GaN are 2.3 eV for holes and 0.1 for electrons, against a measured 1.2 and 2.8 (Supardan and colleagues, 2019)."], "quench_ps": 13.8, "partly_crystallised": false, "strongest_bragg_peak_of_the_cations": 0.405, "barriers_ev": {"electrons": -0.921, "holes": 2.363}, "r2scan_gap_at_one_k_point_ev": 1.205, "largest_force_left_ev_angstrom": 0.064, "structure_from_learned_potential": {"lattice_angstrom": [[9.228, 5.328, 0.0], [-9.228, 5.328, 0.0], [0.0, 0.0, 46.198]], "sites_fractional": [["Si", 0.0028, 0.5042, 0.5946], ["Si", 0.1622, 0.8375, 0.5933], ["Si", 0.0001, 0.0035, 0.5916], ["Si", 0.1659, 0.3354, 0.594], ["Si", 0.3367, 0.6726, 0.5927], ["Si", 0.3361, 0.1697, 0.595], ["Si", 0.5001, 0.5015, 0.594], ["Si", 0.6675, 0.8377, 0.5915], ["Si", 0.5008, 0.0037, 0.5915], ["Si", 0.6655, 0.3349, 0.5945], ["Si", 0.8351, 0.6735, 0.5915], ["Si", 0.8351, 0.169, 0.5952], ["C", 0.1678, 0.6714, 0.5805], ["C", 0.3326, 0.0022, 0.5802], ["C", 0.1693, 0.1699, 0.5801], ["C", 0.3336, 0.503, 0.5803], ["C", 0.501, 0.8376, 0.5779], ["C", 0.5004, 0.3354, 0.5798], ["C", 0.6658, 0.6686, 0.5795], ["C", 0.8342, 0.0041, 0.5792], ["C", 0.6687, 0.1701, 0.5803], ["C", 0.8341, 0.503, 0.5808], ["C", 0.9996, 0.837, 0.5777], ["C", 0.9998, 0.3361, 0.5804], ["Si", 0.1667, 0.6673, 0.5391], ["Si", 0.333, 0.0005, 0.5389], ["Si", 0.1676, 0.1675, 0.5391], ["Si", 0.3332, 0.5002, 0.5392], ["Si", 0.5, 0.834, 0.5379], ["Si", 0.4998, 0.3335, 0.5392], ["Si", 0.6662, 0.6666, 0.5386], ["Si", 0.8335, 0.0011, 0.5386], ["Si", 0.6674, 0.1675, 0.5391], ["Si", 0.8333, 0.5, 0.5393], ["Si", 1.0, 0.8339, 0.5379], ["Si", 0.9997, 0.3337, 0.5393], ["C", 0.1667, 0.5, 0.5252], ["C", 0.3333, 0.8333, 0.5252], ["C", 0.1667, 1.0, 0.5252], ["C", 0.3333, 0.3333, 0.5252], ["C", 0.5, 0.6667, 0.5252], ["C", 0.5, 0.1667, 0.5252], ["C", 0.6667, 0.5, 0.5252], ["C", 0.8333, 0.8333, 0.5252], ["C", 0.6667, 1.0, 0.5252], ["C", 0.8333, 0.3333, 0.5252], ["C", 0.0, 0.6667, 0.5252], ["C", 0.0, 0.1667, 0.5252], ["Si", 0.1667, 0.5, 0.4842], ["Si", 0.3333, 0.8333, 0.4842], ["Si", 0.1667, 1.0, 0.4842], ["Si", 0.3333, 0.3333, 0.4842], ["Si", 0.5, 0.6667, 0.4842], ["Si", 0.5, 0.1667, 0.4842], ["Si", 0.6667, 0.5, 0.4842], ["Si", 0.8333, 0.8333, 0.4842], ["Si", 0.6667, 1.0, 0.4842], ["Si", 0.8333, 0.3333, 0.4842], ["Si", 0.0, 0.6667, 0.4842], ["Si", 0.0, 0.1667, 0.4842], ["C", 0.1667, 0.6667, 0.4705], ["C", 0.3333, 0.0, 0.4705], ["C", 0.1667, 0.1667, 0.4705], ["C", 0.3333, 0.5, 0.4705], ["C", 0.5, 0.8333, 0.4705], ["C", 0.5, 0.3333, 0.4705], ["C", 0.6667, 0.6667, 0.4705], ["C", 0.8333, 0.0, 0.4705], ["C", 0.6667, 0.1667, 0.4705], ["C", 0.8333, 0.5, 0.4705], ["C", 0.0, 0.8333, 0.4705], ["C", 0.0, 0.3333, 0.4705], ["Si", 0.1667, 0.6667, 0.4297], ["Si", 0.3333, 0.0, 0.4297], ["Si", 0.1667, 0.1667, 0.4297], ["Si", 0.3333, 0.5, 0.4297], ["Si", 0.5, 0.8333, 0.4297], ["Si", 0.5, 0.3333, 0.4297], ["Si", 0.6667, 0.6667, 0.4297], ["Si", 0.8333, 0.0, 0.4297], ["Si", 0.6667, 0.1667, 0.4297], ["Si", 0.8333, 0.5, 0.4297], ["Si", 0.0, 0.8333, 0.4297], ["Si", 0.0, 0.3333, 0.4297], ["C", 1.0, 0.5, 0.4162], ["C", 0.1667, 0.8333, 0.4162], ["C", 0.0, 0.0, 0.4162], ["C", 0.1667, 0.3333, 0.4162], ["C", 0.3333, 0.6667, 0.4162], ["C", 0.3333, 0.1667, 0.4162], ["C", 0.5, 0.5, 0.4162], ["C", 0.6667, 0.8333, 0.4162], ["C", 0.5, 1.0, 0.4162], ["C", 0.6667, 0.3333, 0.4162], ["C", 0.8333, 0.6667, 0.4162], ["C", 0.8333, 0.1667, 0.4162], ["Si", 1.0, 0.5, 0.3752], ["Si", 0.1667, 0.8333, 0.3752], ["Si", 0.0, 0.0, 0.3752], ["Si", 0.1667, 0.3333, 0.3752], ["Si", 0.3333, 0.6667, 0.3752], ["Si", 0.3333, 0.1667, 0.3752], ["Si", 0.5, 0.5, 0.3752], ["Si", 0.6667, 0.8333, 0.3752], ["Si", 0.5, 1.0, 0.3752], ["Si", 0.6667, 0.3333, 0.3752], ["Si", 0.8333, 0.6667, 0.3752], ["Si", 0.8333, 0.1667, 0.3752], ["C", 0.1667, 0.6667, 0.3615], ["C", 0.3333, 0.0, 0.3615], ["C", 0.1667, 0.1667, 0.3615], ["C", 0.3333, 0.5, 0.3615], ["C", 0.5, 0.8333, 0.3615], ["C", 0.5, 0.3333, 0.3615], ["C", 0.6667, 0.6667, 0.3615], ["C", 0.8333, 0.0, 0.3615], ["C", 0.6667, 0.1667, 0.3615], ["C", 0.8333, 0.5, 0.3615], ["C", 0.0, 0.8333, 0.3615], ["C", 0.0, 0.3333, 0.3615], ["H", 0.1667, 0.6667, 0.3384], ["H", 0.3333, 0.0, 0.3384], ["H", 0.1667, 0.1667, 0.3384], ["H", 0.3333, 0.5, 0.3384], ["H", 0.5, 0.8333, 0.3384], ["H", 0.5, 0.3333, 0.3384], ["H", 0.6667, 0.6667, 0.3384], ["H", 0.8333, 0.0, 0.3384], ["H", 0.6667, 0.1667, 0.3384], ["H", 0.8333, 0.5, 0.3384], ["H", 0.0, 0.8333, 0.3384], ["H", 0.0, 0.3333, 0.3384], ["Si", 0.0056, 0.5054, 0.0002], ["Si", 0.1665, 0.8301, 0.0008], ["Si", 0.0032, 0.0002, 0.9993], ["Si", 0.1676, 0.335, 0.001], ["Si", 0.3337, 0.6676, 0.0018], ["Si", 0.3327, 0.1676, 0.9997], ["Si", 0.5004, 0.5043, 0.0005], ["Si", 0.6714, 0.8401, 0.9985], ["Si", 0.4986, 0.0006, 0.9987], ["Si", 0.6722, 0.3386, 0.9981], ["Si", 0.8335, 0.6657, 0.9989], ["Si", 0.8357, 0.1682, 0.998], ["C", 0.1691, 0.6677, 0.0152], ["C", 0.333, 0.9996, 0.0134], ["C", 0.1674, 0.1684, 0.0139], ["C", 0.3341, 0.5018, 0.0145], ["C", 0.5023, 0.8356, 0.0129], ["C", 0.5033, 0.3366, 0.0125], ["C", 0.6693, 0.671, 0.0128], ["C", 0.8364, 0.0027, 0.0132], ["C", 0.6668, 0.1683, 0.0117], ["C", 0.8366, 0.502, 0.0133], ["C", 0.0002, 0.8316, 0.0131], ["C", 0.0003, 0.3357, 0.0132], ["Si", 0.1669, 0.6668, 0.0552], ["Si", 0.3334, 0.9999, 0.0542], ["Si", 0.1664, 0.1667, 0.0544], ["Si", 0.3334, 0.5001, 0.055], ["Si", 0.5008, 0.8342, 0.0542], ["Si", 0.5009, 0.3339, 0.0539], ["Si", 0.6676, 0.6679, 0.054], ["Si", 0.8338, 0.0005, 0.0539], ["Si", 0.6666, 0.1671, 0.0534], ["Si", 0.8338, 0.5002, 0.0542], ["Si", 0.9997, 0.8328, 0.0541], ["Si", 0.9995, 0.3333, 0.0541], ["C", 0.1667, 0.5, 0.068], ["C", 0.3333, 0.8333, 0.068], ["C", 0.1667, 1.0, 0.068], ["C", 0.3333, 0.3333, 0.068], ["C", 0.5, 0.6667, 0.068], ["C", 0.5, 0.1667, 0.068], ["C", 0.6667, 0.5, 0.068], ["C", 0.8333, 0.8333, 0.068], ["C", 0.6667, 1.0, 0.068], ["C", 0.8333, 0.3333, 0.068], ["C", 0.0, 0.6667, 0.068], ["C", 0.0, 0.1667, 0.068], ["Si", 0.1667, 0.5, 0.109], ["Si", 0.3333, 0.8333, 0.109], ["Si", 0.1667, 1.0, 0.109], ["Si", 0.3333, 0.3333, 0.109], ["Si", 0.5, 0.6667, 0.109], ["Si", 0.5, 0.1667, 0.109], ["Si", 0.6667, 0.5, 0.109], ["Si", 0.8333, 0.8333, 0.109], ["Si", 0.6667, 1.0, 0.109], ["Si", 0.8333, 0.3333, 0.109], ["Si", 0.0, 0.6667, 0.109], ["Si", 0.0, 0.1667, 0.109], ["C", 0.1667, 0.6667, 0.1227], ["C", 0.3333, 0.0, 0.1227], ["C", 0.1667, 0.1667, 0.1227], ["C", 0.3333, 0.5, 0.1227], ["C", 0.5, 0.8333, 0.1227], ["C", 0.5, 0.3333, 0.1227], ["C", 0.6667, 0.6667, 0.1227], ["C", 0.8333, 0.0, 0.1227], ["C", 0.6667, 0.1667, 0.1227], ["C", 0.8333, 0.5, 0.1227], ["C", 0.0, 0.8333, 0.1227], ["C", 0.0, 0.3333, 0.1227], ["Si", 0.1667, 0.6667, 0.1635], ["Si", 0.3333, 0.0, 0.1635], ["Si", 0.1667, 0.1667, 0.1635], ["Si", 0.3333, 0.5, 0.1635], ["Si", 0.5, 0.8333, 0.1635], ["Si", 0.5, 0.3333, 0.1635], ["Si", 0.6667, 0.6667, 0.1635], ["Si", 0.8333, 0.0, 0.1635], ["Si", 0.6667, 0.1667, 0.1635], ["Si", 0.8333, 0.5, 0.1635], ["Si", 0.0, 0.8333, 0.1635], ["Si", 0.0, 0.3333, 0.1635], ["C", 1.0, 0.5, 0.177], ["C", 0.1667, 0.8333, 0.177], ["C", 0.0, 0.0, 0.177], ["C", 0.1667, 0.3333, 0.177], ["C", 0.3333, 0.6667, 0.177], ["C", 0.3333, 0.1667, 0.177], ["C", 0.5, 0.5, 0.177], ["C", 0.6667, 0.8333, 0.177], ["C", 0.5, 1.0, 0.177], ["C", 0.6667, 0.3333, 0.177], ["C", 0.8333, 0.6667, 0.177], ["C", 0.8333, 0.1667, 0.177], ["Si", 1.0, 0.5, 0.218], ["Si", 0.1667, 0.8333, 0.218], ["Si", 0.0, 0.0, 0.218], ["Si", 0.1667, 0.3333, 0.218], ["Si", 0.3333, 0.6667, 0.218], ["Si", 0.3333, 0.1667, 0.218], ["Si", 0.5, 0.5, 0.218], ["Si", 0.6667, 0.8333, 0.218], ["Si", 0.5, 1.0, 0.218], ["Si", 0.6667, 0.3333, 0.218], ["Si", 0.8333, 0.6667, 0.218], ["Si", 0.8333, 0.1667, 0.218], ["C", 0.1667, 0.6667, 0.2317], ["C", 0.3333, 0.0, 0.2317], ["C", 0.1667, 0.1667, 0.2317], ["C", 0.3333, 0.5, 0.2317], ["C", 0.5, 0.8333, 0.2317], ["C", 0.5, 0.3333, 0.2317], ["C", 0.6667, 0.6667, 0.2317], ["C", 0.8333, 0.0, 0.2317], ["C", 0.6667, 0.1667, 0.2317], ["C", 0.8333, 0.5, 0.2317], ["C", 0.0, 0.8333, 0.2317], ["C", 0.0, 0.3333, 0.2317], ["H", 0.1667, 0.6667, 0.2548], ["H", 0.3333, 0.0, 0.2548], ["H", 0.1667, 0.1667, 0.2548], ["H", 0.3333, 0.5, 0.2548], ["H", 0.5, 0.8333, 0.2548], ["H", 0.5, 0.3333, 0.2548], ["H", 0.6667, 0.6667, 0.2548], ["H", 0.8333, 0.0, 0.2548], ["H", 0.6667, 0.1667, 0.2548], ["H", 0.8333, 0.5, 0.2548], ["H", 0.0, 0.8333, 0.2548], ["H", 0.0, 0.3333, 0.2548], ["O", 0.2941, 0.7508, 0.7973], ["O", 0.6733, 0.2125, 0.6906], ["O", 0.3803, 0.4684, 0.8058], ["Si", 0.9053, 0.3236, 0.8436], ["In", 0.8084, 0.9464, 0.8081], ["Si", 0.3067, 0.9144, 0.8], ["O", 0.9753, 0.8549, 0.6758], ["O", 0.7558, 0.4606, 0.7259], ["In", 0.8733, 0.6932, 0.7079], ["O", 0.0163, 0.514, 0.6295], ["O", 0.0627, 0.2115, 0.9175], ["O", 0.5297, 0.6724, 0.9166], ["In", 0.1444, 0.3434, 0.719], ["In", 0.0413, 0.1193, 0.8758], ["O", 0.2966, 0.2918, 0.7502], ["O", 0.3203, 0.6682, 0.9655], ["O", 0.5006, 0.9901, 0.6281], ["Si", 0.0103, 0.8582, 0.8309], ["O", 0.3409, 0.5863, 0.8556], ["O", 0.3264, 0.1622, 0.9653], ["O", 0.6436, 0.6054, 0.8615], ["O", 0.4734, 0.0163, 0.8112], ["O", 0.5029, 0.5003, 0.6293], ["O", 0.6725, 0.8561, 0.9629], ["In", 0.9749, 0.206, 0.6628], ["O", 0.3918, 0.2331, 0.7981], ["O", 0.031, 0.5341, 0.9649], ["In", 0.3139, 0.0018, 0.9394], ["In", 0.7837, 0.5994, 0.7793], ["In", 0.1781, 0.6909, 0.7548], ["O", 0.6596, 0.3307, 0.6297], ["O", 0.9916, 0.9879, 0.627], ["O", 0.7901, 0.7509, 0.7467], ["Si", 0.4958, 0.5201, 0.9311], ["O", 0.1753, 0.3492, 0.9661], ["O", 0.8414, 0.17, 0.9632], ["In", 0.6793, 0.5069, 0.6559], ["Si", 0.0247, 0.5417, 0.6646], ["In", 0.1453, 0.525, 0.8772], ["O", 0.9316, 0.1598, 0.7177], ["O", 0.6947, 0.363, 0.9626], ["O", 0.0057, 0.9897, 0.9648], ["In", 0.5545, 0.0048, 0.8587], ["Si", 0.3881, 0.1678, 0.8755], ["In", 0.3061, 0.0903, 0.7362], ["O", 0.8739, 0.534, 0.9154], ["O", 0.3739, 0.0224, 0.8622], ["O", 0.9796, 0.6114, 0.7725], ["O", 0.265, 0.2147, 0.866], ["O", 0.6234, 0.4893, 0.9216], ["O", 0.0911, 0.7862, 0.7212], ["O", 0.7565, 0.2216, 0.7456], ["O", 0.6239, 0.7853, 0.7853], ["Si", 0.9905, 0.8477, 0.6425], ["Si", 0.761, 0.5059, 0.9414], ["O", 0.1124, 0.467, 0.7496], ["O", 0.6842, 0.9319, 0.7351], ["In", 0.8162, 0.5731, 0.8751], ["O", 0.2815, 0.9381, 0.7659], ["O", 0.5057, 0.6525, 0.7376], ["O", 0.1575, 0.5032, 0.9223], ["O", 0.6499, 0.8428, 0.6267], ["Si", 0.4021, 0.3673, 0.7805], ["Si", 0.179, 0.3614, 0.9318], ["O", 0.1623, 0.33, 0.629], ["In", 0.9217, 0.3933, 0.7759], ["Si", 0.6541, 0.7806, 0.7507], ["Si", 0.68, 0.2847, 0.7216], ["In", 0.3201, 0.3337, 0.6575], ["O", 0.0393, 0.4142, 0.6804], ["O", 0.75, 0.4071, 0.799], ["O", 0.5195, 0.8655, 0.6738], ["O", 0.6633, 0.6255, 0.6906], ["O", 0.5961, 0.938, 0.8975], ["Si", 0.51, 0.8453, 0.6401], ["Si", 0.1767, 0.6568, 0.9469], ["O", 0.3445, 0.1686, 0.6303], ["O", 0.4937, 0.3323, 0.6786], ["O", 0.3196, 0.773, 0.7192], ["O", 0.168, 0.7014, 0.6723], ["O", 0.8762, 0.7825, 0.8072], ["In", 0.4984, 0.1487, 0.6625], ["O", 0.3134, 0.9952, 0.6926], ["O", 0.0077, 0.293, 0.8662], ["O", 0.1695, 0.8083, 0.965], ["O", 0.5288, 0.3091, 0.8586], ["O", 0.4841, 0.9891, 0.9628], ["O", 0.1426, 0.2036, 0.6839], ["O", 0.5175, 0.2388, 0.7334], ["O", 0.3465, 0.4731, 0.6955], ["In", 0.5725, 0.2421, 0.8165], ["O", 0.4917, 0.5189, 0.9657], ["O", 0.3641, 0.7016, 0.6278], ["O", 0.8686, 0.0952, 0.7753], ["O", 0.1313, 0.8438, 0.628], ["O", 0.8205, 0.6458, 0.9634], ["In", 0.4966, 0.8337, 0.9359], ["O", 0.9452, 0.4851, 0.8576], ["Si", 0.2219, 0.8189, 0.6985], ["In", 0.4214, 0.4359, 0.852], ["In", 0.5271, 0.4554, 0.72], ["O", 0.8326, 0.1617, 0.63], ["O", 0.7314, 0.205, 0.8446], ["In", 0.4419, 0.6921, 0.6992], ["O", 0.5599, 0.4776, 0.7664], ["O", 0.9907, 0.0051, 0.8361], ["O", 0.6243, 0.8668, 0.839], ["O", 0.9799, 0.3385, 0.8132], ["O", 0.8679, 0.9447, 0.8977], ["O", 0.1689, 0.9024, 0.8175], ["O", 0.8459, 0.6985, 0.6273], ["In", 0.6662, 0.7939, 0.8809], ["In", 0.8739, 0.0277, 0.939], ["O", 0.3987, 0.1597, 0.9096], ["Si", 0.8126, 0.0974, 0.7429], ["In", 0.4392, 0.6919, 0.8136], ["O", 0.8845, 0.5542, 0.6731], ["O", 0.3373, 0.4039, 0.9182], ["O", 0.2672, 0.7748, 0.9203], ["O", 0.9804, 0.7702, 0.8604]]}, "structure_after_r2scan": {"lattice_angstrom": [[9.228, 5.328, 0.0], [-9.228, 5.328, 0.0], [0.0, 0.0, 46.198]], "sites_fractional": [["Si", 0.0009, 0.5, 0.5943], ["Si", 0.1608, 0.8339, 0.5932], ["Si", 0.9982, 0.9998, 0.5917], ["Si", 0.1654, 0.3331, 0.5931], ["Si", 0.335, 0.6689, 0.5926], ["Si", 0.3345, 0.1657, 0.5947], ["Si", 0.4985, 0.4983, 0.5939], ["Si", 0.6663, 0.8346, 0.5915], ["Si", 0.499, 0.9998, 0.5916], ["Si", 0.6637, 0.3308, 0.5942], ["Si", 0.8335, 0.67, 0.5915], ["Si", 0.8318, 0.1657, 0.5938], ["C", 0.1663, 0.6681, 0.5807], ["C", 0.3313, 0.9986, 0.5803], ["C", 0.1675, 0.1665, 0.5801], ["C", 0.3329, 0.5006, 0.5801], ["C", 0.4997, 0.8346, 0.5781], ["C", 0.4989, 0.3325, 0.5798], ["C", 0.6647, 0.6659, 0.5797], ["C", 0.833, 0.0008, 0.5791], ["C", 0.6656, 0.1665, 0.5799], ["C", 0.8327, 0.5, 0.5809], ["C", 0.9983, 0.8341, 0.5779], ["C", 0.9986, 0.3334, 0.58], ["Si", 0.1665, 0.6669, 0.5391], ["Si", 0.3328, 0.9998, 0.5389], ["Si", 0.1672, 0.1667, 0.539], ["Si", 0.3333, 0.4999, 0.539], ["Si", 0.4998, 0.8337, 0.538], ["Si", 0.4995, 0.333, 0.5391], ["Si", 0.666, 0.6661, 0.5386], ["Si", 0.8334, 0.0003, 0.5385], ["Si", 0.6666, 0.1668, 0.5388], ["Si", 0.833, 0.4995, 0.5392], ["Si", 0.9997, 0.8334, 0.5379], ["Si", 0.9996, 0.3332, 0.539], ["C", 0.1667, 0.5, 0.5252], ["C", 0.3333, 0.8333, 0.5252], ["C", 0.1667, 1.0, 0.5252], ["C", 0.3333, 0.3333, 0.5252], ["C", 0.5, 0.6667, 0.5252], ["C", 0.5, 0.1667, 0.5252], ["C", 0.6667, 0.5, 0.5252], ["C", 0.8333, 0.8333, 0.5252], ["C", 0.6667, 1.0, 0.5252], ["C", 0.8333, 0.3333, 0.5252], ["C", 0.0, 0.6667, 0.5252], ["C", 0.0, 0.1667, 0.5252], ["Si", 0.1667, 0.5, 0.4842], ["Si", 0.3333, 0.8333, 0.4842], ["Si", 0.1667, 1.0, 0.4842], ["Si", 0.3333, 0.3333, 0.4842], ["Si", 0.5, 0.6667, 0.4842], ["Si", 0.5, 0.1667, 0.4842], ["Si", 0.6667, 0.5, 0.4842], ["Si", 0.8333, 0.8333, 0.4842], ["Si", 0.6667, 1.0, 0.4842], ["Si", 0.8333, 0.3333, 0.4842], ["Si", 0.0, 0.6667, 0.4842], ["Si", 0.0, 0.1667, 0.4842], ["C", 0.1667, 0.6667, 0.4705], ["C", 0.3333, 0.0, 0.4705], ["C", 0.1667, 0.1667, 0.4705], ["C", 0.3333, 0.5, 0.4705], ["C", 0.5, 0.8333, 0.4705], ["C", 0.5, 0.3333, 0.4705], ["C", 0.6667, 0.6667, 0.4705], ["C", 0.8333, 0.0, 0.4705], ["C", 0.6667, 0.1667, 0.4705], ["C", 0.8333, 0.5, 0.4705], ["C", 0.0, 0.8333, 0.4705], ["C", 0.0, 0.3333, 0.4705], ["Si", 0.1667, 0.6667, 0.4297], ["Si", 0.3333, 0.0, 0.4297], ["Si", 0.1667, 0.1667, 0.4297], ["Si", 0.3333, 0.5, 0.4297], ["Si", 0.5, 0.8333, 0.4297], ["Si", 0.5, 0.3333, 0.4297], ["Si", 0.6667, 0.6667, 0.4297], ["Si", 0.8333, 0.0, 0.4297], ["Si", 0.6667, 0.1667, 0.4297], ["Si", 0.8333, 0.5, 0.4297], ["Si", 0.0, 0.8333, 0.4297], ["Si", 0.0, 0.3333, 0.4297], ["C", 1.0, 0.5, 0.4162], ["C", 0.1667, 0.8333, 0.4162], ["C", 0.0, 0.0, 0.4162], ["C", 0.1667, 0.3333, 0.4162], ["C", 0.3333, 0.6667, 0.4162], ["C", 0.3333, 0.1667, 0.4162], ["C", 0.5, 0.5, 0.4162], ["C", 0.6667, 0.8333, 0.4162], ["C", 0.5, 1.0, 0.4162], ["C", 0.6667, 0.3333, 0.4162], ["C", 0.8333, 0.6667, 0.4162], ["C", 0.8333, 0.1667, 0.4162], ["Si", 1.0, 0.5, 0.3752], ["Si", 0.1667, 0.8333, 0.3752], ["Si", 0.0, 0.0, 0.3752], ["Si", 0.1667, 0.3333, 0.3752], ["Si", 0.3333, 0.6667, 0.3752], ["Si", 0.3333, 0.1667, 0.3752], ["Si", 0.5, 0.5, 0.3752], ["Si", 0.6667, 0.8333, 0.3752], ["Si", 0.5, 1.0, 0.3752], ["Si", 0.6667, 0.3333, 0.3752], ["Si", 0.8333, 0.6667, 0.3752], ["Si", 0.8333, 0.1667, 0.3752], ["C", 0.1667, 0.6667, 0.3615], ["C", 0.3333, 0.0, 0.3615], ["C", 0.1667, 0.1667, 0.3615], ["C", 0.3333, 0.5, 0.3615], ["C", 0.5, 0.8333, 0.3615], ["C", 0.5, 0.3333, 0.3615], ["C", 0.6667, 0.6667, 0.3615], ["C", 0.8333, 0.0, 0.3615], ["C", 0.6667, 0.1667, 0.3615], ["C", 0.8333, 0.5, 0.3615], ["C", 0.0, 0.8333, 0.3615], ["C", 0.0, 0.3333, 0.3615], ["H", 0.1667, 0.6667, 0.3384], ["H", 0.3333, 0.0, 0.3384], ["H", 0.1667, 0.1667, 0.3384], ["H", 0.3333, 0.5, 0.3384], ["H", 0.5, 0.8333, 0.3384], ["H", 0.5, 0.3333, 0.3384], ["H", 0.6667, 0.6667, 0.3384], ["H", 0.8333, 0.0, 0.3384], ["H", 0.6667, 0.1667, 0.3384], ["H", 0.8333, 0.5, 0.3384], ["H", 0.0, 0.8333, 0.3384], ["H", 0.0, 0.3333, 0.3384], ["Si", 0.0044, 0.5031, 0.0004], ["Si", 0.1655, 0.8315, 0.0028], ["Si", 0.0015, 0.9967, 0.9999], ["Si", 0.1664, 0.3312, 0.0003], ["Si", 0.3325, 0.6649, 0.0028], ["Si", 0.3326, 0.1666, 1.0], ["Si", 0.4989, 0.5005, 0.001], ["Si", 0.6691, 0.8358, 0.999], ["Si", 0.4983, 0.9977, 0.9991], ["Si", 0.671, 0.3355, 0.999], ["Si", 0.8323, 0.6628, 0.9995], ["Si", 0.8347, 0.1648, 0.9978], ["C", 0.1678, 0.6665, 0.0155], ["C", 0.3336, 0.9995, 0.0138], ["C", 0.1665, 0.166, 0.0139], ["C", 0.3323, 0.4984, 0.0143], ["C", 0.5011, 0.833, 0.0133], ["C", 0.5025, 0.3344, 0.0129], ["C", 0.6678, 0.6678, 0.0129], ["C", 0.8347, 0.9998, 0.0133], ["C", 0.6664, 0.1657, 0.0117], ["C", 0.8361, 0.4997, 0.0137], ["C", 0.9981, 0.8291, 0.0139], ["C", 0.9998, 0.3336, 0.0126], ["Si", 0.1664, 0.6663, 0.0555], ["Si", 0.3337, 0.0002, 0.0545], ["Si", 0.1663, 0.1665, 0.0544], ["Si", 0.3329, 0.4993, 0.0549], ["Si", 0.5007, 0.8337, 0.0544], ["Si", 0.5006, 0.3334, 0.0541], ["Si", 0.6674, 0.6674, 0.0541], ["Si", 0.8335, 0.0001, 0.054], ["Si", 0.6666, 0.1664, 0.0536], ["Si", 0.8339, 0.4998, 0.0544], ["Si", 0.999, 0.8322, 0.0546], ["Si", 0.9994, 0.3329, 0.054], ["C", 0.1667, 0.5, 0.068], ["C", 0.3333, 0.8333, 0.068], ["C", 0.1667, 1.0, 0.068], ["C", 0.3333, 0.3333, 0.068], ["C", 0.5, 0.6667, 0.068], ["C", 0.5, 0.1667, 0.068], ["C", 0.6667, 0.5, 0.068], ["C", 0.8333, 0.8333, 0.068], ["C", 0.6667, 1.0, 0.068], ["C", 0.8333, 0.3333, 0.068], ["C", 0.0, 0.6667, 0.068], ["C", 0.0, 0.1667, 0.068], ["Si", 0.1667, 0.5, 0.109], ["Si", 0.3333, 0.8333, 0.109], ["Si", 0.1667, 1.0, 0.109], ["Si", 0.3333, 0.3333, 0.109], ["Si", 0.5, 0.6667, 0.109], ["Si", 0.5, 0.1667, 0.109], ["Si", 0.6667, 0.5, 0.109], ["Si", 0.8333, 0.8333, 0.109], ["Si", 0.6667, 1.0, 0.109], ["Si", 0.8333, 0.3333, 0.109], ["Si", 0.0, 0.6667, 0.109], ["Si", 0.0, 0.1667, 0.109], ["C", 0.1667, 0.6667, 0.1227], ["C", 0.3333, 0.0, 0.1227], ["C", 0.1667, 0.1667, 0.1227], ["C", 0.3333, 0.5, 0.1227], ["C", 0.5, 0.8333, 0.1227], ["C", 0.5, 0.3333, 0.1227], ["C", 0.6667, 0.6667, 0.1227], ["C", 0.8333, 0.0, 0.1227], ["C", 0.6667, 0.1667, 0.1227], ["C", 0.8333, 0.5, 0.1227], ["C", 0.0, 0.8333, 0.1227], ["C", 0.0, 0.3333, 0.1227], ["Si", 0.1667, 0.6667, 0.1635], ["Si", 0.3333, 0.0, 0.1635], ["Si", 0.1667, 0.1667, 0.1635], ["Si", 0.3333, 0.5, 0.1635], ["Si", 0.5, 0.8333, 0.1635], ["Si", 0.5, 0.3333, 0.1635], ["Si", 0.6667, 0.6667, 0.1635], ["Si", 0.8333, 0.0, 0.1635], ["Si", 0.6667, 0.1667, 0.1635], ["Si", 0.8333, 0.5, 0.1635], ["Si", 0.0, 0.8333, 0.1635], ["Si", 0.0, 0.3333, 0.1635], ["C", 1.0, 0.5, 0.177], ["C", 0.1667, 0.8333, 0.177], ["C", 0.0, 0.0, 0.177], ["C", 0.1667, 0.3333, 0.177], ["C", 0.3333, 0.6667, 0.177], ["C", 0.3333, 0.1667, 0.177], ["C", 0.5, 0.5, 0.177], ["C", 0.6667, 0.8333, 0.177], ["C", 0.5, 1.0, 0.177], ["C", 0.6667, 0.3333, 0.177], ["C", 0.8333, 0.6667, 0.177], ["C", 0.8333, 0.1667, 0.177], ["Si", 1.0, 0.5, 0.218], ["Si", 0.1667, 0.8333, 0.218], ["Si", 0.0, 0.0, 0.218], ["Si", 0.1667, 0.3333, 0.218], ["Si", 0.3333, 0.6667, 0.218], ["Si", 0.3333, 0.1667, 0.218], ["Si", 0.5, 0.5, 0.218], ["Si", 0.6667, 0.8333, 0.218], ["Si", 0.5, 1.0, 0.218], ["Si", 0.6667, 0.3333, 0.218], ["Si", 0.8333, 0.6667, 0.218], ["Si", 0.8333, 0.1667, 0.218], ["C", 0.1667, 0.6667, 0.2317], ["C", 0.3333, 0.0, 0.2317], ["C", 0.1667, 0.1667, 0.2317], ["C", 0.3333, 0.5, 0.2317], ["C", 0.5, 0.8333, 0.2317], ["C", 0.5, 0.3333, 0.2317], ["C", 0.6667, 0.6667, 0.2317], ["C", 0.8333, 0.0, 0.2317], ["C", 0.6667, 0.1667, 0.2317], ["C", 0.8333, 0.5, 0.2317], ["C", 0.0, 0.8333, 0.2317], ["C", 0.0, 0.3333, 0.2317], ["H", 0.1667, 0.6667, 0.2548], ["H", 0.3333, 0.0, 0.2548], ["H", 0.1667, 0.1667, 0.2548], ["H", 0.3333, 0.5, 0.2548], ["H", 0.5, 0.8333, 0.2548], ["H", 0.5, 0.3333, 0.2548], ["H", 0.6667, 0.6667, 0.2548], ["H", 0.8333, 0.0, 0.2548], ["H", 0.6667, 0.1667, 0.2548], ["H", 0.8333, 0.5, 0.2548], ["H", 0.0, 0.8333, 0.2548], ["H", 0.0, 0.3333, 0.2548], ["O", 0.2786, 0.7077, 0.7979], ["O", 0.677, 0.1995, 0.6901], ["O", 0.373, 0.4225, 0.8062], ["Si", 0.8826, 0.2758, 0.8439], ["In", 0.7862, 0.8998, 0.81], ["Si", 0.2888, 0.8688, 0.8005], ["O", 0.9751, 0.8424, 0.6761], ["O", 0.7622, 0.4423, 0.7278], ["In", 0.8694, 0.6785, 0.7072], ["O", 0.0106, 0.502, 0.6294], ["O", 0.0644, 0.1755, 0.9179], ["O", 0.512, 0.6489, 0.9172], ["In", 0.136, 0.3163, 0.7179], ["In", 0.0271, 0.0752, 0.8766], ["O", 0.2944, 0.268, 0.7482], ["O", 0.3152, 0.6657, 0.9665], ["O", 0.4984, 0.983, 0.6286], ["Si", 0.9917, 0.8134, 0.8306], ["O", 0.3174, 0.5365, 0.8543], ["O", 0.331, 0.1636, 0.9653], ["O", 0.626, 0.5662, 0.8636], ["O", 0.4526, 0.9723, 0.8129], ["O", 0.5, 0.4941, 0.6295], ["O", 0.667, 0.8462, 0.9632], ["In", 0.9798, 0.2051, 0.6573], ["O", 0.3848, 0.1872, 0.7916], ["O", 0.0321, 0.5363, 0.9647], ["In", 0.3214, 0.0051, 0.9402], ["In", 0.7795, 0.5605, 0.7766], ["In", 0.1682, 0.6559, 0.7538], ["O", 0.6566, 0.3225, 0.6295], ["O", 0.9892, 0.9829, 0.6275], ["O", 0.7828, 0.7232, 0.7471], ["Si", 0.4896, 0.5006, 0.9317], ["O", 0.1721, 0.3373, 0.9652], ["O", 0.8392, 0.1605, 0.9629], ["In", 0.6756, 0.4984, 0.6547], ["Si", 0.0173, 0.5271, 0.6643], ["In", 0.1197, 0.4687, 0.8758], ["O", 0.9451, 0.1241, 0.7262], ["O", 0.6941, 0.3572, 0.9636], ["O", 0.0023, 0.9793, 0.9655], ["In", 0.5316, 0.9615, 0.8583], ["Si", 0.3769, 0.1303, 0.8744], ["In", 0.3141, 0.0672, 0.7395], ["O", 0.8729, 0.5205, 0.9166], ["O", 0.3486, 0.9753, 0.8639], ["O", 0.9808, 0.5805, 0.7761], ["O", 0.2509, 0.1752, 0.8666], ["O", 0.6261, 0.4833, 0.9225], ["O", 0.0819, 0.7544, 0.7218], ["O", 0.757, 0.196, 0.7449], ["O", 0.6066, 0.7454, 0.7856], ["Si", 0.9898, 0.842, 0.6426], ["Si", 0.7628, 0.4994, 0.9425], ["O", 0.108, 0.4354, 0.7501], ["O", 0.679, 0.9042, 0.7368], ["In", 0.8019, 0.5364, 0.8763], ["O", 0.2735, 0.8991, 0.7663], ["O", 0.4973, 0.6253, 0.7369], ["O", 0.1501, 0.4629, 0.9185], ["O", 0.6493, 0.8384, 0.6269], ["Si", 0.3963, 0.3334, 0.7788], ["Si", 0.1761, 0.3337, 0.9307], ["O", 0.1645, 0.3301, 0.6283], ["In", 0.9204, 0.36, 0.7771], ["Si", 0.6445, 0.7494, 0.7512], ["Si", 0.6848, 0.2666, 0.7217], ["In", 0.3173, 0.3199, 0.6566], ["O", 0.0289, 0.3976, 0.6804], ["O", 0.7388, 0.3657, 0.7969], ["O", 0.5162, 0.8522, 0.6741], ["O", 0.6578, 0.608, 0.691], ["O", 0.588, 0.9129, 0.8972], ["Si", 0.5081, 0.8378, 0.6402], ["Si", 0.1766, 0.6748, 0.951], ["O", 0.342, 0.1611, 0.6302], ["O", 0.491, 0.3174, 0.6784], ["O", 0.3109, 0.7418, 0.7185], ["O", 0.1603, 0.6861, 0.6718], ["O", 0.8565, 0.737, 0.8074], ["In", 0.5018, 0.1393, 0.6621], ["O", 0.3104, 0.9744, 0.6954], ["O", 0.9757, 0.2359, 0.867], ["O", 0.1682, 0.8152, 0.9666], ["O", 0.5098, 0.2642, 0.8547], ["O", 0.4826, 0.9816, 0.9631], ["O", 0.1291, 0.1881, 0.6812], ["O", 0.5213, 0.2191, 0.7328], ["O", 0.3402, 0.453, 0.6948], ["In", 0.5613, 0.1998, 0.8137], ["O", 0.4886, 0.5094, 0.9661], ["O", 0.3627, 0.6948, 0.6279], ["O", 0.8354, 0.0613, 0.7806], ["O", 0.1302, 0.8389, 0.6281], ["O", 0.8214, 0.6411, 0.9639], ["In", 0.4895, 0.8186, 0.9364], ["O", 0.9141, 0.4307, 0.8596], ["Si", 0.2164, 0.797, 0.6991], ["In", 0.409, 0.3982, 0.8532], ["In", 0.5176, 0.4306, 0.7193], ["O", 0.8232, 0.1575, 0.6287], ["O", 0.7108, 0.1554, 0.8419], ["In", 0.4438, 0.6737, 0.698], ["O", 0.5538, 0.451, 0.7658], ["O", 0.9722, 0.9593, 0.8369], ["O", 0.6014, 0.8185, 0.8402], ["O", 0.9774, 0.3131, 0.8153], ["O", 0.8542, 0.9086, 0.8996], ["O", 0.1509, 0.8603, 0.8172], ["O", 0.8444, 0.6933, 0.6276], ["In", 0.6538, 0.7607, 0.8824], ["In", 0.8671, 0.0112, 0.9399], ["O", 0.4163, 0.147, 0.9079], ["Si", 0.8074, 0.0671, 0.7463], ["In", 0.4208, 0.6441, 0.8136], ["O", 0.876, 0.5376, 0.6733], ["O", 0.338, 0.3728, 0.9188], ["O", 0.2603, 0.7671, 0.9221], ["O", 0.9655, 0.7272, 0.8602]]}, "definitions": "The barrier for holes is the channel's valence edge less the insulator's, and that for electrons is the insulator's conduction edge less the channel's. By our own rule, the glass's valence edge passes over one filled level for every 20 anions, which in oxides usually puts it 0.2 to 0.7 eV under the highest, and with nitrogen can put it further. Its conduction edge passes over up to as many empty levels that are spread over fewer than ten atoms.", "run_times": ["r²SCAN and HSE06 on the channel's crystal (8 atoms): 8 s on 16 vCPUs (Intel Xeon).", "melt, quench and vibrations of the glass with PET-MAD, 6 runs (116 atoms): 1,939 to 2,180 s each on 4 vCPUs (AMD EPYC).", "r²SCAN relaxation of the glass in the DFT code, 6 runs (116 atoms): 152 to 757 s each on 16 vCPUs (AMD EPYC, Intel Xeon).", "levels of the glass in the DFT code, once with HSE06 and twice with dielectric-dependent PBE0, 6 runs (116 atoms): 244 to 493 s each on 16 vCPUs (AMD EPYC, Intel Xeon).", "melt and quench of the insulator on the channel with PET-MAD, 10 runs (288 atoms): 584 to 1,911 s each on 16 vCPUs (AMD EPYC, Intel Xeon).", "r²SCAN relaxation of the stack in the DFT code, 10 runs (384 atoms): 197 to 562 s each on 16 vCPUs (AMD EPYC, Intel Xeon)."]}